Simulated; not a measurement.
{"formula": "Mn6Ni16P7", "space_group": "Fm-3m", "property": "electric field gradients and quadrupole couplings", "method": {"name": "r²SCAN", "program": "our DFT code", "known_error": "In our tests on 74 crystals, none a known magnet or with a U, 83 quadrupole couplings lay typically 10% from the measured ones, but small ones can be far off, and in four salts with nearly degenerate d orbitals Fe's Mössbauer splittings were mostly 1.6 to 3 times too large."}, "notes": ["The gradients are for atoms at rest. Vzz is the tensor's principal value of largest size. A coupling is the size of eQVzz/h, for the isotope's tabulated quadrupole moment Q (Stone, IAEA, INDC(NDS)-0833, 2021). A site's number counts its element's sites in the structure's order.", "The remaining notes are on the crystal's structure and ground state.", "r²SCAN can give a metal moments that are too large, or that the real one lacks, and can choose the wrong order."], "caution": "Some of these results are doubtful; see the notes after them.", "structure": {"cell": {"a": 10.914}, "sites": [["Mn", "24e", 0.3084, 0, 0], ["Ni", "32f", 0.1169, 0.1169, 0.1169], ["Ni", "32f", 0.3353, 0.3353, 0.3353], ["P", "4a", 0, 0, 0], ["P", "24d", 0, 0.25, 0.25]], "relaxed_in": "r²SCAN", "starting_structure": "a measured one from the Crystallography Open Database"}, "values": {"sites": {"Mn": {"Vzz_1e21_V_per_m2": 2.74, "asymmetry": 0.0, "Vzz_axis": "along ⟨100⟩", "isotope": "55Mn", "quadrupole_coupling_size_MHz": 21.9, "highest_NQR_line_MHz": 6.57}, "Ni1": {"Vzz_1e21_V_per_m2": -1.31, "asymmetry": 0.04, "isotope": "61Ni", "quadrupole_coupling_size_MHz": 5.12, "highest_NQR_line_MHz": 2.56}, "Ni2": {"Vzz_1e21_V_per_m2": -3.03, "asymmetry": 0.1, "isotope": "61Ni", "quadrupole_coupling_size_MHz": 11.9, "highest_NQR_line_MHz": 5.94}, "P1": {"Vzz_1e21_V_per_m2": -0.07, "asymmetry": 0.0}, "P2": {"Vzz_1e21_V_per_m2": -3.85, "asymmetry": 0.29}}}, "ground_state": {"method": "r²SCAN", "program": "our DFT code", "energy_above_hull_meV_per_atom": 0, "magnetic_order": "antiferromagnetic"}, "notes_on_the_results": {"notes": ["Among the atoms of Mn, Vzz lies along 3 different directions.", "By Löwdin's projections, Mn's d orbitals hold 5.58 electrons, and dxy + dx²−y² − (dxz + dyz)/2 − dz² is +0.10, with z along the axis of Vzz. These counts move charge from anions to cations, so they compare only between sites with like neighbours, and to about 0.03 electron. A positive imbalance makes Vzz more positive, but uneven p orbitals, which aren't counted, often outweigh it.", "The gradient at Ni1 and Ni2 is less sure than the known error says. In our repeats of gradients over 0.3 × 10²¹ V/m² that passed our other checks, our DFT code's and VASP's sizes differed by over a quarter at 17 of 48 sites of Ni and 12 of 44 of Ir, against 4% of all others.", "At Ni1, Ni2, P1 and P2, a coarser mesh of k-points may change the gradient by up to a quarter, or by 0.04 × 10²¹ V/m² where it is small.", "The gradients are those of the magnetic state, whose order, uneven filling of the orbitals or slight distortion can give a site a gradient or an asymmetry that the structure's symmetry forbids. Where it makes a site's atoms differ, the largest is given. Vzz runs from +1.97 to +2.74 at Mn and from −3.85 to −3.58 at P2. An NQR line leaves out the hyperfine field of that order, which would split it.", "The remaining notes are on the crystal's structure and ground state.", "In its magnetic order, a distortion strains the crystal by up to 0.3% and shifts atoms by up to 0.08 Å, which is averaged out in the structure that is given."]}, "run_times": {"this_property": ["Our DFT code, r²SCAN single point with electric field gradients, 2 runs (58 atoms, spin-polarised): 4.3 min (96 k-points) and 5.5 min (150 k-points) on 16 vCPUs (AMD EPYC).", "Our DFT code, r²SCAN single point (58 atoms, 256 k-points, spin-polarised): 9.3 min on 16 vCPUs (AMD EPYC).", "Together these used 5.1 vCPU-hours."]}}